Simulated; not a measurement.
{"formula": "CaLa4Si3O13", "space_group": "P6_3", "property": "refractive index and optical absorption", "method": {"name": "r²SCAN by independent particles, moved to HSE06's gap, without excitons, local fields, phonons or spin–orbit coupling", "program": "dft", "known_error": "In our tests on 54 crystals with direct gaps over 1.2 eV, it missed the refractive index measured below the gap by 3% on average, while Abbe numbers were about a quarter too high, and absorption near the edge was often only half the measured."}, "notes": ["r²SCAN misplaces the f levels of La, so the transitions from or to them are unreliable.", "The onsets share the error of HSE06's gap. In our tests on 19 crystals other than halides to which it gave over 6 eV, HSE06 missed the measured gap, mostly an edge of absorption, by 0.65 eV on average, and was usually too narrow.", "The remaining notes are on the crystal's structure and ground state.", "The gap in r²SCAN is typically 20 to 30% too narrow, by our tests."], "values": {"refractive_index_at_long_wavelengths": 1.82, "electronic_permittivity": 3.33, "refractive_index_at_589_nm": 1.85, "refractive_index_at_589_nm_by_polarisation": {"across c": 1.85, "along c": 1.84}, "birefringence_at_long_wavelengths": 0.013, "birefringence_at_589_nm": 0.014, "abbe_number": 54, "onset_of_direct_absorption_at_1_per_μm_eV": 6.63, "onset_above_band_gap_eV": 0.14, "onset_of_direct_absorption_at_10_per_μm_eV": 6.98, "direct_absorption_at_589_nm_per_μm": 0, "efficiency_of_an_ideal_solar_cell_0.5_μm_thick_by_direct_absorption_percent": 0.0}, "measured": ["Measured on CaLa4(SiO4)3O (P63/m): refractive index 1.857 (single crystal, in the basal plane, Nd-doped laser crystal).", "Measured on CaLa4(SiO4)3O (P63/m): refractive index 1.823 (single crystal, along c, Nd-doped laser crystal)."], "structure": {"cell": {"a": 9.653, "c": 7.143}, "sites": [["Ca", "2b", "1/3", "2/3", 0.0074], ["La", "2b", "1/3", "2/3", 0.5063], ["La", "6c", 0.0141, 0.769, 0.2539], ["Si", "6c", 0.0301, 0.6268, 0.7524], ["O", "2a", 0, 0, 0.212], ["O", "6c", 0.0713, 0.7541, 0.9237], ["O", "6c", 0.1023, 0.7379, 0.5648], ["O", "6c", 0.1285, 0.5314, 0.7724], ["O", "6c", 0.1619, 0.4906, 0.2421]], "relaxed_in": "r²SCAN", "starting_structure": "a calculated one from the Materials Project"}, "ground_state": {"method": "r²SCAN", "program": "dft", "energy_above_hull_meV_per_atom": 0, "magnetic_order": "none"}, "notes_on_the_results": {"notes": ["Every transition is moved up by 1.23 eV, which makes the least direct gap 6.49 eV, as in HSE06. That is also its band gap.", "The transition across r²SCAN's least direct gap, at Γ, is weak: its Kane energy 2|p|²/m is 0.13 eV, as a mean over polarisations (0.00 across c and 0.40 along c). The first transition at that point whose mean Kane energy is 1 eV or more lies 0.91 eV higher.", "Some polarisation reaches 1 per μm at 6.56 eV, and at 6.80 eV all of them do, a spread of 0.24 eV. By axis, it is first reached at 6.80 eV across c and 6.56 eV along c.", "Up to 13 eV, the mean ε₂, smoothed by 0.1 eV, has peaks of 2.5 at 7.5 eV and 5.1 at 9.9 eV."]}, "run_times": {"this_property": ["HSE06 single point with band energies (42 atoms, 12 k-points, bands at 4 k-points): 1.7 min on 16 vCPUs (Intel Xeon).", "r²SCAN single point with independent-particle optics (42 atoms, 36 k-points, 230 empty bands, k·p interpolation between the k-points): 12 min on 16 vCPUs (AMD EPYC).", "r²SCAN single point with independent-particle optics (42 atoms, 36 k-points, 1 k-point for the optics, 184 empty bands): 1.9 min on 4 vCPUs (Intel Xeon Platinum 8488C).", "Together these used 3.7 vCPU-hours."]}}